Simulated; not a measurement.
{"what": "Modifying a surface, as before an etch: added Cl, on bare GaN(10-10)", "coverage": "4 Cl atoms in the cell, which is 4.1 per nm², or 2/3 for each (1×1) cell of the unreconstructed face", "series": "The coverage changes, through 2, 4, 6, 8 and 12 in the cell.", "method": "Plane-wave PAW DFT in our DFT code, with a smooth cutoff centred on 570 eV, a Γ-centred 2×2 mesh, a dipole correction, and Gaussian smearing of 0.02 eV, extrapolated to zero. Slabs and gases were relaxed in r²SCAN+rVV10. RPBE, rev-vdW-DF2 and HSE06 are single points on the r²SCAN+rVV10 structures and lattice, and of those only rev-vdW-DF2 has dispersion. The cell keeps the untreated lattice, so a modified layer can be strained. Energies have no zero-point, thermal or spin–orbit terms, and none is a barrier. Each slab's energy had a search for lower electronic states, spin-polarised ones included (a lighter one in HSE06). Each gas is the lowest of a few shapes, in each functional's own lowest spin, which needn't be the measured ground state.", "starting_surface": "Ga₄₈N₄₈, over 98.6 Å². The slab was cut from the bulk crystal, with 4 bilayers and a bare, relaxed back. The lowest 2 are held.", "search": "Basin hopping with short anneals, on the learned potentials PET-MAD-XS and PET-MAD-S (1.6), which have no spin, tried 6,116 structures, with the added atoms on the surface, in its bonds and beneath it. The lowest structures on like materials, at a lower coverage (repeated at other sites), at a neighbouring coverage (after a further search) and with other added elements were also tried here, first on a learned potential. The surface's own atoms could move, but none was added or lost. A structure didn't count if a molecule had come off, if two like added atoms had bonded, if one lay among the held atoms, or if it stood over 6 Å above the starting top. DFT calculated 16 of them and relaxed 6, with PET-MAD-S choosing the optimiser's steps. DFT ranked them without spin, apart from the few that had a search for lower states, and then tried 5 of the others again with spin. The lowest in this cell needn't be the real surface's form, nor one that it can reach.", "known_errors": "This surface's values haven't been checked against measurements. On elemental metals, r²SCAN+rVV10 overbound 14 measured adatoms by a mean 12% of their bonds (0.41 eV), and RPBE erred by 5%. Against nine measured enthalpies of reactions among main-group gases, the bare electronic energies were off by a mean 2% (0.16 eV) in r²SCAN+rVV10, 8% in RPBE, 5% in rev-vdW-DF2 and 2% in HSE06. Against four of tungsten's fluorides, which also lack spin–orbit coupling, r²SCAN+rVV10 overbound by a mean 7% (0.9 eV). Removal energies haven't been checked against measurements, and aren't etch rates. They can jump by several eV between coverages, with how well the hole heals. Of about 1,600 whose remaining atoms another calculation also reached, a fifth were over 10% lower with the rest in its lowest known form. RPBE's removal energies can be far below the others'. In one test each on Si, TiN and HfO₂, relaxing the slabs in RPBE at its own volume raised them by 1, 5 and 19% (up to 0.65 eV), which closed under a fifth of that difference. A second search, twice as hard and from another seed, ended over 0.05 eV a cell above or below the first in 3 of 78 plain overlayers, and in 33 of 76 rebuilt layers. Those 33 differed by a median 3% of the mean reaction energy (0.04 eV), and four by over 10%. On the same structures and one k-point, VASP differed from our DFT code by a mean 0.7% in both 173 reaction energies (0.01 eV) and 100 removal energies (0.03 eV).", "lowest_structure_in_r²SCAN+rVV10": "The added atoms lie on the surface, and break none of its back bonds.", "reaction_energies_eV (negative is downhill)": [{"reaction": "1/2 Cl₂(g) → Cl(surface)", "mean_from_the_starting_surface": {"r²SCAN+rVV10": -1.61, "RPBE": -1.1, "rev-vdW-DF2": -1.45, "HSE06": -1.36}, "methods_on_its_sign": "they agree", "mean_from_2_to_4_in_the_cell": {"r²SCAN+rVV10": -1.47, "RPBE": -1.04, "rev-vdW-DF2": -1.53, "HSE06": -1.28}}, {"reaction": "Cl(g) → Cl(surface)", "mean_from_the_starting_surface": {"r²SCAN+rVV10": -2.92, "RPBE": -2.39, "rev-vdW-DF2": -2.86, "HSE06": -2.66}, "methods_on_its_sign": "they agree"}, {"reaction": "HCl(g) → Cl(surface) + 1/2 H₂(g)", "mean_from_the_starting_surface": {"r²SCAN+rVV10": -0.65, "RPBE": -0.19, "rev-vdW-DF2": -0.59, "HSE06": -0.38}, "methods_on_its_sign": "they agree"}], "taking_off_an_atom": {"about": "The energy to take one atom of the surface into the gas, alone or with ligands from within 5 Å. PET-MAD-S ranked up to 12 unlike atoms that have enough within that reach, mostly with only their own and the nearest others, and DFT relaxed what the easiest of those left behind. That had no further search, so each value is an upper bound on its reaction's energy in this cell. A lone atom was taken from a modified site. Bonds and moves are net changes, since a like atom can drop into the hole. Only these products were tried.", "from_this_surface": [{"leaves_as": "GaCl₃(g)", "its_unpaired_electrons_in_r²SCAN+rVV10": 0, "energy_eV": {"r²SCAN+rVV10": 5.9, "RPBE": 3.85, "rev-vdW-DF2": 5.47, "HSE06": 5.34}, "methods_on_the_sign": "they agree", "bonds_cut": {"Ga–N": 3, "Cl–N": 2, "Ga–Cl": 1}, "net_bonds_gained_by_the_rest": {"Cl–N": 1, "Ga–Cl": -1}, "its_ligands": "It had none of its 3 ligands, and took 3 from other atoms.", "atoms_tried": 4, "largest_move_of_the_rest_Å": 1.8}]}, "the_modified_layer": {"about": "All in r²SCAN+rVV10, as means over each group. For the surface's own atoms, two numbers are the values before and after the modification. Bonds are judged by distance. A back bond joins two of the starting surface's atoms, other than H and terminal groups, and counts as broken once it's 25% longer or another atom has gone into it. ICOHP (more negative for a stronger covalent bond, and not a bond energy) and the bond order ICOBI come from our DFT code's own, still provisional projection, and compare only between bonds of the same elements. Bader's charges are left out where their basins are in doubt. Löwdin's depend on the projection, and show only trends.", "added_atoms": [{"atoms": "2 Cl, bonded to 1 N", "height_over_those_Å": 1.54, "Bader_charge_e": -0.04, "Löwdin_charge_e": 0.21, "Cl–N": {"length_Å": 1.776, "ICOHP_eV": -6.79, "ICOBI": 0.96}}, {"atoms": "2 Cl, bonded to 1 Ga", "height_over_those_Å": 2.09, "Bader_charge_e": -0.61, "Löwdin_charge_e": -0.25, "Cl–Ga": {"length_Å": 2.146, "ICOHP_eV": -7.28, "ICOBI": 0.92}}], "lowest_and_highest_added_atom_over_the_starting_top_Å": [1.49, 2.2], "mean_distance_to_the_nearest_like_added_atom_Å": {"Cl": 3.44}, "the_surface's_atoms": [{"atoms": "2 Ga, bonded to 1 Cl of the added atoms", "rise_Å": 0.36, "Bader_charge_e": [1.55, 1.68], "change_of_Löwdin_charge_e": -0.09, "back_bonds_an_atom": {"before": 3.0, "kept": 3.0}, "kept_back_bonds": {"to": "N", "length_Å": [1.867, 1.964], "ICOHP_eV": [-6.69, -5.3], "ICOBI": [0.85, 0.626]}}, {"atoms": "2 N, bonded to 1 Cl of the added atoms", "rise_Å": -0.04, "Bader_charge_e": [-1.59, -1.15], "change_of_Löwdin_charge_e": 0.23, "back_bonds_an_atom": {"before": 3.0, "kept": 3.0}, "kept_back_bonds": {"to": "Ga", "length_Å": [1.858, 1.979], "ICOHP_eV": [-7.05, -5.23], "ICOBI": [0.867, 0.586]}}], "broken_back_bonds_in_the_cell": 0}, "levels_eV": {"about": "The edges are the highest filled and lowest empty levels on the mesh, from the vacuum over the top face. The whole slab's are often states of its untreated back, so the upper half's take only levels with a third or more of their weight above about the starting slab's middle, and can jump by 1 eV or more as a level crosses that share. They are a thin slab's, which may be surface states, and aren't the bulk's ionisation energy or electron affinity.", "edges": {"r²SCAN+rVV10": {"before": {"whole_slab": [-5.87, -3.91], "upper_half": [-5.87, -3.91]}, "after": {"whole_slab": [-6.77, -4.73], "upper_half": [-6.77, -4.73]}}, "HSE06": {"before": {"whole_slab": [-6.27, -3.46], "upper_half": [-6.27, -3.46]}, "after": {"whole_slab": [-7.28, -4.36], "upper_half": [-7.28, -3.58]}}}, "rise_of_the_vacuum_level_over_the_held_atoms'_potential": {"r²SCAN+rVV10": 0.92, "RPBE": 0.94, "rev-vdW-DF2": 0.83, "HSE06": 1.02}}, "other_structures": {"others_that_r²SCAN+rVV10_relaxed_to_within_0.01_to_0.2_eV_a_cell": 0}, "structure": {"about": "Relaxed in r²SCAN+rVV10, in Cartesian Å, and without its 48 deepest atoms.", "cell": [[10.845, 0.0, 0.0], [-4.937, 9.095, 0.0], [0.0, 0.0, 29.0]], "added": ["Cl 3.24 4.16 13.34", "Cl -2.14 7.13 13.34", "Cl 1.57 7.09 12.62", "Cl 1.25 1.03 12.62"], "others": ["Ga -2.31 7.58 11.24", "Ga 2.96 4.55 11.24", "N 7.28 3.23 11.12", "N 4.82 7.76 11.12", "N 4.52 1.66 11.10", "N -0.74 4.69 11.10", "N 1.68 0.24 11.09", "N 2.00 6.30 11.09", "Ga 0.14 3.11 10.95", "Ga 5.37 0.06 10.95", "Ga 5.69 6.17 10.91", "Ga 8.14 1.66 10.88", "Ga -2.46 4.54 10.36", "Ga 5.58 3.02 10.36", "N 4.63 4.74 10.27", "N -3.38 6.28 10.27", "N -0.65 7.75 10.25", "N 1.91 3.25 10.25", "Ga 2.87 1.57 10.24", "Ga 0.24 6.02 10.24", "Ga 5.85 9.06 10.23", "Ga 3.18 7.61 10.23", "N 9.92 1.69 10.23", "N 7.14 0.18 10.23", "N 5.88 2.49 8.40", "N -2.17 4.01 8.40", "N 3.08 0.96 8.39", "N 0.64 5.52 8.39", "Ga 4.34 5.29 8.39", "Ga -3.69 6.82 8.39", "Ga 1.57 3.81 8.39", "Ga -0.94 8.34 8.39", "N 3.41 7.01 8.39", "N -4.62 8.54 8.39", "Ga -1.25 2.31 8.35", "Ga 6.80 0.79 8.35", "Ga 6.98 3.80 7.51", "Ga 4.19 2.28 7.50", "Ga -1.08 5.30 7.50", "Ga 4.51 8.33 7.49", "N 6.04 5.52 7.49", "Ga 1.39 0.77 7.49", "Ga 1.71 6.84 7.49", "N 0.47 2.49 7.49", "N 0.77 8.54 7.49", "N 8.52 0.96 7.48", "N -2.00 7.02 7.47", "N 3.26 3.99 7.47"]}, "second_search": {"method": "A random sample of series was searched again, twice as hard and from another seed, with the same DFT. The rest of this record is the first search's.", "lowest_structure_in_r²SCAN+rVV10": "The added atoms lie on the surface, and break none of its back bonds.", "mean_energy_of 1/2 Cl₂(g) → Cl(surface), eV": {"r²SCAN+rVV10": -1.61, "RPBE": -1.1, "rev-vdW-DF2": -1.45}, "rise_of_the_vacuum_level_eV": {"r²SCAN+rVV10": 0.92, "RPBE": 0.94, "rev-vdW-DF2": 0.83}}, "beyond_DFT": {"method": "The RPA is exact exchange and the random-phase approximation's correlation on PBEsol's orbitals, in our DFT code, as single points without spin on the r²SCAN+rVV10 structures, and rSE adds renormalised single excitations. The slabs have one shifted k-point, or 2×2 where that needed a large correction, and 10 Å or more of vacuum, and the response a cutoff of 200 eV, with our DFT code's own corrections for the mesh and that cutoff. A 2×2 mesh moved three such energies by at most 2%, and six with large corrections by 1 to 22% (about 0.02 eV at most). 400 eV moved three on Si(100) by about 1%. These values haven't been checked against measurements.", "k_mesh": "1×1", "reaction": "1/2 Cl₂(g) → Cl(surface)", "mean_from_the_starting_surface_eV": {"RPA": -1.47, "RPA+rSE": -1.51}}, "run_times": ["r²SCAN+rVV10 relaxation of the starting surface in our DFT code, with other functionals' single points (96 atoms): 776 s on 16 vCPUs (AMD EPYC).", "r²SCAN+rVV10 relaxations of a gas in our DFT code, with other functionals' single points, 5 runs (1 to 4 atoms): 29 to 291 s each on 8 vCPUs (AMD EPYC).", "relaxations with the treatment undone, on the learned potential PET-MAD-S (1.6): 13 s on 16 vCPUs (Intel Xeon 6975P-C).", "HSE06 single points in our DFT code, from r²SCAN+rVV10's states, 2 runs (96 atoms): 29 to 65 s each on one H100.", "basin hopping on the learned potentials PET-MAD-XS and PET-MAD-S (1.6), 6 runs (100 atoms): 970 to 2,247 s each on 16 vCPUs (AMD EPYC, Intel Xeon).", "r²SCAN+rVV10 relaxations of a coverage's candidates in our DFT code, with other functionals' single points, 3 runs (100 atoms): 1,373 to 5,981 s each on 16 vCPUs (Intel Xeon, Intel Xeon 6975P-C).", "relaxations with a learned potential, and not DFT, 6 runs (100 atoms): 1 to 2 s each on one shared H100.", "r²SCAN+rVV10 relaxations of the surfaces that products leave behind, in our DFT code, with other functionals' single points (96 atoms): 2,123 s on 16 vCPUs (Intel Xeon).", "the RPA on PBEsol's orbitals, in our DFT code, 3 runs (2 to 100 atoms): 15 to 38 s each on one H100."]}